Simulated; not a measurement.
{"formula": "Sr2CmRuO6", "space_group": "P2_1/c", "property": "refractive index and optical absorption", "method": {"name": "r²SCAN by independent particles, moved to HSE06's gap, without excitons, local fields, phonons or spin–orbit coupling", "program": "dft", "known_error": "In our test on PbTe, whose gap spin–orbit coupling nearly closes, this method falsely made it a solar cell of 28% efficiency."}, "notes": ["The onsets share the error of HSE06's gap. We have no test on such magnets, and in our tests on four magnetic dioxides of actinides HSE06 missed the measured gap by 0.3 eV on average.", "The remaining notes are on the crystal's structure and ground state.", "Nearly all the compounds of Cm from which the hull is built are copies of like elements' compounds, so a missing competing phase is likelier than usual.", "The ground state's two gaps alone don't show whether spin–orbit coupling has inverted the bands.", "With spin–orbit coupling a gap in r²SCAN is usually too narrow, unless the bands are inverted, so it needn't be nearer the real one than the gap without.", "The magnetic orders were compared without spin–orbit coupling, which is strong on Ru, and can change which is lowest.", "r²SCAN can choose the wrong magnetic order, or give one to a crystal that really has none."], "caution": "Some of these results are doubtful; see the notes after them.", "structure": {"cell": {"a": 5.81, "b": 5.888, "c": 10.049, "beta": 124.82}, "sites": [["Sr", "4e", 0.2609, 0.0405, 0.7509], ["Cm", "2a", 0, 0, 0], ["Ru", "2d", 0.5, 0, 0.5], ["O", "4e", 0.1885, 0.0228, 0.27], ["O", "4e", 0.2726, 0.6931, 0.0422], ["O", "4e", 0.3556, 0.2287, 0.0446]], "relaxed_in": "r²SCAN", "starting_structure": "a guess, made by putting other elements into another crystal's structure, with its cell estimated from like compounds, by learned potentials and a fit to DFT's volumes"}, "values": {"refractive_index_at_long_wavelengths": 2.54, "electronic_permittivity": 6.47, "refractive_index_at_589_nm": 2.72, "refractive_index_at_589_nm_by_polarisation": {"at 13° from c": 2.65, "along b": 2.69, "at 21° from a": 2.8}, "birefringence_at_long_wavelengths": 0.023, "birefringence_at_589_nm": 0.144, "abbe_number": null, "onset_of_direct_absorption_at_1_per_μm_eV": 1.72, "onset_above_band_gap_eV": 0.09, "onset_of_direct_absorption_at_10_per_μm_eV": 1.85, "direct_absorption_at_589_nm_per_μm": 19, "efficiency_of_an_ideal_solar_cell_0.5_μm_thick_by_direct_absorption_percent": 27.6}, "ground_state": {"method": "r²SCAN", "program": "dft", "energy_above_hull_meV_per_atom": 0, "magnetic_order": "ferrimagnetic"}, "notes_on_the_results": {"notes": ["Spin–orbit coupling takes much of r²SCAN's gap, so this spectrum, which lacks it, may be far from the real one.", "Every transition is moved up by 1.08 eV, which makes the least direct gap 1.63 eV, as in HSE06. That is also its band gap.", "The transition across r²SCAN's least direct gap, at Γ, is weak: its Kane energy 2|p|²/m is 0.16 eV, as a mean over polarisations. The first transition at that point whose mean Kane energy is 1 eV or more lies 1.07 eV higher.", "The polarisations' onsets lie close together: their spread, from where one reaches 1 per μm to where all do, is 0.08 eV.", "Up to 9 eV, the mean ε₂, smoothed by 0.1 eV, has 5 peaks, of which the lowest in energy and the most prominent are 5.1 at 2.0 eV, 6.6 at 2.8 eV, 4.3 at 4.8 eV and 5.0 at 6.3 eV.", "Light of 589 nm lies above the direct gap, so the index there is the real part of a complex one, which we haven't tested and which can change fast with the wavelength. The mean index doesn't rise from 656 nm to 486, where it is 3.38 and 2.80, so it has no Abbe number.", "Sunlight (AM1.5G) offers 24.6 mA/cm² above the band gap of 1.63 eV, of which a film 500 nm thick on a mirror, with no reflection at its front, absorbs 22.5. With only the radiative loss of a perfect absorber with that gap, a film's efficiency would be 27.6%. That is as uncertain as the absorption near the edge.", "The shift exceeds the gap that it corrects, so the strength of the absorption near the edge is uncertain. Where that absorption is strong, the index is uncertain too, even at long wavelengths. In a magnet one shift for all transitions is crude, and those within an ion's own shell, which colour many such crystals, are missing. With Cm, spin–orbit coupling could lower the edge by anything from almost nothing to about 1.2 eV, and no value from this spectrum is corrected for that. If p, d or f levels of Cm form a band edge, spin–orbit coupling mixes them, which can brighten a weak or forbidden transition, though not one that parity forbids. r²SCAN misplaces the f levels of Cm, so the transitions from or to them are unreliable.", "HSE06 can hold up moments and open a false gap in a compound of a 4d or 5d metal that is really a metal, as many ruthenates and molybdates are.", "The remaining notes are on the crystal's structure and ground state.", "Without a U, the gap in r²SCAN of a compound with moments on an open d shell can be several times too narrow."]}, "run_times": {"this_property": ["HSE06 single point with band energies (20 atoms, 24 k-points, bands at 9 k-points, spin-polarised): 3.0 min on 16 vCPUs (AMD EPYC).", "r²SCAN single point with independent-particle optics, 2 runs (20 atoms, 150 k-points, spin-polarised): 67 s (1 k-point for the optics, 80 empty bands) and 13 min (115 empty bands, k·p interpolation between the k-points) on 16 vCPUs.", "Together these used 4.6 vCPU-hours."]}}